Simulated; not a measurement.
{"formula": "CaRuO3", "space_group": "R-3", "property": "magnetic ground state among collinear orders", "method": {"name": "r²SCAN", "program": "dft", "known_error": "On insulators without a U in our tests, it told rightly whether a magnet has a net moment or is an antiferromagnet in 124 of 135, missed measured ordered moments by 0.4 μB on average, and gave an order to 9 of 22 that really have none. Its competing phases and elements may have used any of our builds. Put on one zero, their energies agreed within 0.13 meV per atom in nine of ten, but about one magnetic run in fifty ended in another state."}, "notes": ["The moments are spins alone, and a site's is that within a sphere whose radius is about 0.4 of its atom's shortest bond. That holds only a third to three quarters of a 4d or 5d ion's spin."], "caution": "Some of these results are doubtful; see the notes after them.", "structure": {"cell": {"a": 5.417, "c": 14.753}, "sites": [["Ca", "6c", 0, 0, 0.1364], ["Ru", "6c", 0, 0, 0.3383], ["O", "18f", 0.013, 0.3907, 0.9262]], "relaxed_in": "r²SCAN", "starting_structure": "a calculated one from the Open Quantum Materials Database"}, "values": {"magnetic_order": "antiferromagnetic", "kind_of_order_is_decided_in_this_method": false, "net_moment_μB_per_formula_unit": 0.0, "site_moments_μB": {"Ru": [1.08, -1.08]}, "list_of_orders": [{"order": "the ground state's order (spins opposed in all of the Ru–Ru pairs at 3.12 Å and all at 4.79 Å)", "energy_meV_per_magnetic_atom": -58}, {"order": "spins opposed in all of the Ru–Ru pairs at 3.12 Å and none at 4.79 Å", "energy_meV_per_magnetic_atom": -57}, {"order": "spins opposed in 2/3 of the Ru–Ru pairs at 3.12 Å and none at 4.79 Å", "energy_meV_per_magnetic_atom": -23}, {"order": "spins opposed in 2/3 of the Ru–Ru pairs at 3.12 Å and all at 4.79 Å", "energy_meV_per_magnetic_atom": -23}, {"order": "parallel spins", "energy_meV_per_magnetic_atom": 0}]}, "ground_state": {"method": "r²SCAN", "program": "dft", "energy_above_hull_meV_per_atom": 89}, "notes_on_the_results": {"notes": ["By their coarse meshes of k-points, the list's energies can be several meV off.", "The crystal lies 89 meV per atom above another structure of this formula, a measured one (COD 1533864) in space group Pnma.", "The magnetic order is undecided, since the states that were compared may fill their orbitals differently. The values are for the one that ends lowest. Spins are opposed in all of the Ru–Ru pairs at 3.13 Å. The spins form alternating (101) layers, 1.4 to 3.0 Å apart.", "This is the lowest state found from 13 collinear starts. The list's distances and energies, per Ru, are from rougher runs with fewer k-points, on the structure relaxed from parallel spins. With the two compared states relaxed and with the full k-points, this state lies 75 meV per Ru below parallel spins. The list leaves out further states, from −3.2 up. In the list, the state at 0 is a metal.", "The starting structure's symmetry leaves electrons in a partly filled degenerate level, which this order's lower symmetry splits. Parallel spins weren't found with it split alike, so the difference between the two isn't a coupling of spins alone.", "Without a U, the gap in r²SCAN of a compound with moments on an open d shell can be several times too narrow.", "The ground state leaves out spin–orbit coupling, which is strong on Ru, and can change or remove the moments, and with them the order and any gap."]}}